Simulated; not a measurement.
{"formula": "Sr2Ta2O7", "space_group": "Cmcm", "property": "vacancy", "of": {"defect": "Sr vacancy", "site": ["Sr", "4c", 0, 0.5533, 0.25], "charge": 0}, "method": {"name": "r²SCAN supercell, relaxed in a fixed cell", "program": "dft", "known_error": "In 25 pure metals the vacancy's energy was 0.3 eV from the measured one on average and up to 1.1 eV off, and five vacancies other than O's in compounds with a gap were 0.2 to 1.1 eV too low; no alloy or metallic compound was checked, and of magnetic compounds only two oxides, whose O vacancies were 0.3 and 0.9 eV too high."}, "notes": ["It is in a supercell of 132 atoms that repeats every 11.4 Å.", "In the compound the chemical potential of Sr is at most its element's, and wherever it is lower, the vacancy costs less by as much.", "Only the neutral defect was calculated, though in a crystal with a gap a charged one may cost less.", "An element's sites are numbered in the order in which the structure lists them.", "The values leave out spin–orbit coupling.", "The remaining notes are on the crystal's structure and ground state.", "In a wide-gap oxide of Ti, V, Nb, Ta, Mo or W, the gap in r²SCAN is typically 0 to 15% below the measured edge of absorption, by our tests."], "caution": "Some of these results are doubtful; see the notes after them.", "structure": {"cell": {"a": 3.958, "b": 27.316, "c": 5.702}, "sites": [["Sr", "4c", 0, 0.2865, 0.25], ["Sr", "4c", 0, 0.5533, 0.25], ["Ta", "4c", 0, 0.1597, 0.25], ["Ta", "4c", 0, 0.945, 0.25], ["O", "4a", 0, 0, 0], ["O", "4c", 0, 0.453, 0.25], ["O", "4c", 0, 0.6493, 0.25], ["O", "8f", 0, 0.0992, 0.0079], ["O", "8f", 0, 0.2063, 0.0119]], "relaxed_in": "r²SCAN", "starting_structure": "a calculated one from the Materials Project"}, "values": {"formation_energy_with_its_atom_put_in_its_element_eV": 9.76, "the_same_with_no_atom_moved_eV": 10.65, "element_as": "fcc Sr (space group Fm-3m, ferromagnetic in r²SCAN, unlike the real metal; the moments lower that metal by about 8 meV per Sr atom)", "change_of_net_moment_muB": null}, "ground_state": {"method": "r²SCAN", "program": "dft", "energy_above_hull_meV_per_atom": 0, "magnetic_order": "none"}, "notes_on_the_results": {"notes": ["Of the sites that DFT relaxed, the cheapest is Sr2.", "Relaxing moves the nearest atoms: 12 O by 0.09 Å outwards on average.", "It has a moment of 1.73 μB. This cell's electrons don't divide between the spins in whole numbers, as a lone defect's would, so its moment is unsure. The crystal's gap in r²SCAN is 3.48 eV, and the vacancy leaves 2.0 holes in the valence band or near it. Electrons or holes crowd the band of so small a cell, and an estimate of that, 0.09 eV, has been taken off the energy.", "Many real oxides, nitrides and halides trap a hole on one or two anions beside a cation's vacancy, and a functional without exact exchange tends to spread it. So such a vacancy's empty levels may lie much deeper in the gap, and nothing here shows that it is a shallow acceptor.", "A learned potential (PET-OMat) gave DFT its first guess, and found no other low minimum by pushing the atoms around this vacancy. Four further starting structures for DFT, on one of the sites, had a new bond between two of the vacancy's anions. Those gave no clearly lower form. Also relaxed: Sr2 from a starting structure with bonded anions, 0.30 eV higher (its largest move is O's 1.19 Å and its shortest new contact is O–O at 1.49 Å); Sr2 from a starting structure with bonded anions, 0.83 eV higher (its largest move is O's 1.40 Å and its shortest new contact is O–O at 1.49 Å); Sr2 from a starting structure with bonded anions, 0.86 eV higher (its largest move is O's 1.32 Å and its shortest new contact is O–O at 1.49 Å); Sr2 from a starting structure with bonded anions, 1.35 eV higher. A further site was relaxed only with that potential, which puts Sr1 higher, though it can misrank them."]}, "run_times": {"this_property": ["The learned potential PET-OMat, relaxations of a supercell with a vacancy (131 atoms, 2 defect positions): 2.1 min on 16 vCPUs (AMD EPYC).", "r²SCAN relaxation in a fixed cell, 7 runs (6 k-points): from 86 s (131 atoms, 5 steps) to 3.1 min (131 atoms, 11 steps) on 16 vCPUs (AMD EPYC), summing to 16 min.", "r²SCAN single point, 12 runs (131 atoms, spin-polarised): from 96 s (6 k-points) to 4.4 min (15 k-points) on 16 vCPUs (AMD EPYC), summing to 26 min.", "r²SCAN single point, 2 runs (22 atoms): 17 s (90 k-points) and 29 s (36 k-points) on 4 vCPUs (Intel Xeon 6975P-C).", "Together these used 12 vCPU-hours.", "Its runs, timed or not, include those on the perfect crystal, but not any shared ones behind its element's energy."]}}